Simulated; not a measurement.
{"formula": "Ag6Zn2In", "space_group": "C2/c", "property": "Bader charges", "method": {"name": "r²SCAN, with Bader's analysis of the density", "program": "our DFT code", "known_error": "In our tests on over 100 crystals, our DFT code's and VASP's mean charges of an element differed by 0.01 e in the median, and by about 0.3 e at most, in perchlorates, where our DFT code's match a calculation with all the electrons."}, "notes": ["A Bader charge is not an oxidation state: in a salt it's usually smaller, and in an alloy it also counts how the atoms share the space.", "Our own script averages the atoms' charges, and gives any maximum of the density on a bond between two like atoms of a non-metal or metalloid to those atoms.", "Electrons between the atoms, as in an electride, count as an atom's unless the density has a maximum there."], "values": {"mean_charges_e": {"Ag": -0.17, "Zn": 0.32, "In": 0.4}, "mean_basin_volumes_Å3": {"Ag": 18.1, "Zn": 13.8, "In": 18.7}}, "structure": {"cell": {"a": 13.249, "b": 9.623, "c": 4.9, "beta": 97.6}, "sites": [["Ag", "8f", 0.0579, 0.118, 0.0267], ["Ag", "8f", 0.1203, 0.366, 0.3031], ["Ag", "8f", 0.2291, 0.3748, 0.8451], ["Zn", "8f", 0.165, 0.1235, 0.5914], ["In", "4e", 0, 0.6247, 0.25]], "relaxed_in": "r²SCAN", "starting_structure": "a calculated one from the Alexandria database"}, "ground_state": {"method": "r²SCAN", "program": "our DFT code", "energy_above_hull_meV_per_atom": 47, "magnetic_order": "none"}, "run_times": {"this_property": ["Our DFT code, r²SCAN single point with Bader charges (18 atoms, 288 k-points): 47 s on 16 vCPUs (Intel Xeon)."]}}